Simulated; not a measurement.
{"material": "amorphous As₂₈Ge₈Se₅₉S₅", "family": "infrared chalcogenide glasses", "design": {"base": "Se", "second": "As", "second_percent": 28, "third": "S", "third_percent": 5, "fourth": "Ge", "fourth_percent": 8}, "nominal_atomic_percent": {"As": 28.0, "Ge": 8.0, "S": 5.0, "Se": 59.0}, "method": "One cell of this glass, which learned potentials quenched from the melt and DFT then relaxed. One cell's values scatter about the glass's. The melts were cooled under a load, which was chosen to bring six trial glasses near their measured densities. So fast a quench leaves more disorder than a real glass has, and the composition may really crystallise or unmix. VASP then calculated the cells in r²SCAN+rVV10 at one k-point, without spin. A cell counts as relaxed if no force is over 0.15 eV/Å. A learned potential proposes how the ions follow a strain or a field, and directions in which it slides are pinned. That can leave one cell's modulus a fifth too high. The moduli are Voigt's averages, an upper bound. Neighbours are counted within 0.4 Å of the sum of their covalent radii but not across four-membered rings, and their means are over the atoms. The mean bond length averages each kind of bond's median. The formation energy is from the elements' crystals and molecules, whose runs had their own cutoff and k-meshes, with no correction. The electrons' responses are plain r²SCAN's. The spectrum is of independent electrons on a finer mesh, with the empty bands raised by HSE06's shift. Tauc's line is fitted where α is 100,000 to 400,000 per cm. The index is at 1550 nm, from that spectrum alone. The index leaves out the defects' absorption, below the Tauc gap or under 0.25 eV in r²SCAN. A nearly gapless cell's index can be a fifth from the others'.", "check_against_measurements": {"summary": "Against measurements on chalcogenide films and glasses, this method's mean error, and its root-mean-square error in a change, were: density 3% low and 4% (32 cases, and 1 with no value); Young's modulus 14% low and 20% (32 cases); index 7% high and 11% (18 cases); dielectric constant κ 4% high and 24% (8 cases, and 2 with no value); Tauc gap 22% low and 29% (27 cases). Over amorphous materials of all sorts, they were 1% high and 2% for 50 bond lengths, and 1% high and 13% for 53 coordination numbers. Between like materials the Tauc gap did no better than predicting no change. There were too few cases to judge dielectric constant κ. No formation energy or thermal conductivity was compared.", "properties": {"density": {"bar": "met", "least_change_taken_as_resolved": "10%"}, "Young's modulus": {"bar": "missed, with an error in a change of 20%, against a bar of 13% and 44% for predicting no change", "least_change_taken_as_resolved": "22%"}, "refractive index": {"bar": "missed, with an error in a change of 11%, against a bar of 3.5% and 22% for predicting no change", "least_change_taken_as_resolved": "13%"}, "mean bond length": {"bar": "missed, with an error in a change of 2.7% among films, against a bar of 2% and 22% for predicting no change", "least_change_taken_as_resolved": "4%"}, "mean coordination number": {"bar": "missed, with an error in a change of 13% (15% among films), against a bar of 10% and 69% for predicting no change", "least_change_taken_as_resolved": "17%"}}, "failed": {"Tauc gap, between like materials": "an error in a change of 29%, against a bar of 9% and 24% for predicting no change"}}, "atoms_in_the_cell": {"As": 28, "Ge": 8, "S": 5, "Se": 59}, "density_g_per_cm3": 4.194, "youngs_modulus_gpa": 12.967, "mean_coordination": 2.44, "mean_bond_length_angstrom": 2.395, "formation_energy_ev_per_atom": -0.086, "static_dielectric_constant": 9.72, "refractive_index": 2.635, "tauc_gap_ev": 1.735, "bulk_modulus_gpa": 12.574, "shear_modulus_gpa": 4.882, "electronic_dielectric_constant": 6.733, "hse06_gap_between_levels_at_gamma_ev": 2.088, "failures": [], "structure_from_the_learned_potential": {"cubic_cell_side_angstrom": 14.353, "positions_angstrom": {"As": [[8.181, 12.595, 9.292], [1.164, 10.995, 4.749], [3.979, 2.578, 4.18], [1.872, 14.029, 11.396], [12.462, 12.719, 11.652], [7.828, 6.284, 13.77], [4.314, 8.563, 10.698], [10.134, 4.732, 3.215], [0.588, 8.669, 7.532], [11.782, 8.126, 2.586], [11.216, 7.899, 8.424], [10.296, 12.372, 2.611], [7.018, 11.01, 2.722], [1.656, 7.087, 0.164], [10.532, 4.913, 10.299], [7.253, 2.504, 4.176], [8.878, 10.015, 14.259], [4.832, 8.623, 3.813], [4.447, 10.263, 7.823], [7.498, 14.06, 12.395], [5.047, 6.141, 3.729], [4.033, 3.979, 7.303], [8.546, 8.071, 11.082], [2.365, 10.278, 12.978], [6.39, 4.277, 9.667], [2.326, 12.538, 1.723], [7.323, 5.411, 6.242], [1.989, 0.985, 6.3]], "Ge": [[12.5, 10.778, 0.415], [0.579, 2.348, 9.263], [13.74, 5.632, 9.072], [9.541, 2.874, 12.347], [4.277, 14.273, 13.439], [10.055, 1.08, 4.059], [2.978, 4.438, 1.46], [11.686, 11.666, 8.479]], "S": [[2.398, 1.123, 9.673], [6.075, 1.26, 13.229], [11.508, 3.912, 12.129], [2.032, 1.433, 4.07], [10.638, 11.318, 13.679]], "Se": [[9.897, 7.165, 12.88], [10.26, 13.231, 4.867], [12.834, 1.318, 9.649], [12.61, 11.651, 2.626], [7.238, 0.314, 10.069], [13.32, 6.478, 3.402], [5.555, 0.844, 4.735], [4.876, 12.674, 7.798], [0.666, 6.295, 7.161], [6.033, 2.758, 7.735], [2.214, 1.064, 13.35], [8.077, 3.917, 13.943], [7.108, 12.638, 7.112], [11.992, 11.021, 6.169], [3.183, 12.006, 3.935], [11.543, 3.437, 1.757], [1.268, 11.927, 6.948], [0.718, 3.713, 1.186], [1.964, 8.845, 5.56], [12.6, 8.759, 6.436], [6.164, 8.941, 1.862], [2.745, 10.129, 9.555], [10.292, 9.911, 9.285], [4.074, 12.924, 11.52], [13.272, 0.664, 11.85], [4.475, 2.66, 1.814], [11.733, 5.543, 4.844], [4.55, 13.273, 1.232], [4.939, 6.103, 6.173], [7.684, 5.991, 8.51], [8.19, 7.446, 5.256], [4.072, 5.169, 9.35], [10.31, 13.597, 8.612], [0.044, 5.36, 13.987], [9.089, 2.968, 9.992], [2.242, 10.184, 1.049], [12.945, 7.652, 10.088], [9.989, 6.637, 1.808], [11.856, 4.429, 8.297], [0.088, 13.869, 6.334], [8.981, 2.211, 5.856], [13.997, 12.03, 13.376], [7.503, 11.895, 0.548], [6.656, 6.59, 11.638], [13.697, 11.865, 9.733], [6.134, 9.547, 9.391], [8.378, 1.292, 2.409], [1.246, 8.135, 12.419], [9.636, 0.634, 13.101], [0.677, 4.356, 10.574], [4.634, 9.515, 12.88], [12.188, 1.804, 3.3], [12.903, 8.436, 0.47], [0.581, 2.86, 6.933], [7.867, 10.155, 12.074], [9.296, 10.264, 3.209], [6.484, 9.069, 5.525], [3.698, 5.803, 14.05], [2.704, 5.739, 3.448]]}}, "structure_relaxed_by_dft": {"cubic_cell_side_angstrom": 14.372, "positions_angstrom": {"As": [[8.138, 12.555, 9.134], [1.201, 11.036, 4.88], [4.126, 2.704, 4.136], [1.767, 13.982, 11.315], [12.427, 12.668, 11.642], [7.958, 6.096, 13.925], [4.127, 8.376, 10.071], [10.392, 5.053, 3.784], [0.677, 8.667, 7.715], [11.844, 8.336, 2.737], [11.028, 7.718, 8.122], [10.298, 12.59, 2.749], [6.965, 11.057, 2.759], [1.297, 7.152, 0.288], [10.553, 4.818, 10.131], [7.359, 2.608, 4.246], [8.776, 10.085, 14.251], [4.684, 8.7, 3.838], [4.618, 10.371, 7.177], [7.426, 14.007, 12.313], [4.976, 6.205, 4.009], [4.09, 4.071, 7.212], [8.468, 7.937, 11.167], [2.261, 10.118, 12.745], [6.304, 4.027, 9.747], [2.355, 12.313, 1.559], [7.628, 5.487, 6.466], [2.076, 1.122, 6.269]], "Ge": [[12.362, 10.971, 0.442], [0.556, 2.331, 9.227], [13.785, 5.641, 9.128], [9.56, 2.765, 12.201], [4.195, 14.29, 13.403], [10.21, 1.213, 4.194], [2.943, 4.616, 1.593], [11.626, 11.438, 8.512]], "S": [[2.35, 1.026, 9.599], [6.033, 1.214, 13.153], [11.521, 3.809, 11.987], [2.163, 1.568, 4.043], [10.436, 11.625, 13.907]], "Se": [[9.916, 7.085, 12.913], [10.514, 13.396, 5.012], [12.853, 1.211, 9.496], [12.59, 11.86, 2.631], [7.169, 0.226, 9.98], [13.564, 6.728, 3.201], [5.666, 0.918, 4.666], [5.134, 12.738, 7.072], [1.057, 6.301, 7.516], [6.025, 2.718, 7.696], [2.126, 1.045, 13.244], [8.224, 3.733, 13.934], [7.454, 12.884, 6.834], [12.176, 10.996, 6.258], [3.188, 11.921, 3.795], [11.526, 3.778, 2.084], [1.535, 12.118, 6.986], [0.683, 3.824, 1.423], [1.906, 8.819, 5.607], [12.254, 8.598, 6.192], [6.5, 8.747, 2.261], [2.159, 9.652, 9.513], [10.093, 9.704, 9.073], [3.982, 12.814, 11.588], [13.283, 0.596, 11.711], [4.551, 2.886, 1.755], [12.438, 5.781, 5.0], [4.434, 13.511, 1.263], [5.028, 6.293, 6.416], [7.557, 5.916, 8.818], [8.976, 7.214, 5.911], [3.978, 4.861, 9.435], [10.394, 13.45, 8.837], [14.351, 5.228, 14.045], [9.121, 2.848, 9.847], [2.849, 10.071, 0.75], [12.82, 7.601, 9.992], [10.006, 6.785, 2.198], [11.986, 4.38, 8.162], [0.248, 13.944, 6.266], [9.079, 2.345, 5.955], [13.945, 12.118, 13.442], [7.177, 11.786, 0.471], [6.648, 6.472, 11.902], [13.612, 11.646, 9.806], [5.876, 9.854, 9.156], [8.533, 1.361, 2.535], [0.874, 8.083, 12.522], [9.564, 0.532, 13.007], [0.558, 4.234, 10.681], [4.383, 9.083, 12.382], [12.298, 2.021, 3.452], [12.687, 8.631, 0.492], [0.602, 2.949, 6.917], [7.863, 10.133, 12.032], [9.268, 10.464, 3.266], [6.178, 9.447, 5.595], [3.538, 6.136, 14.288], [2.643, 5.692, 3.716]]}}, "run_times": ["melt and quench on a learned NEP in LAMMPS, and an anneal on PET-MAD-S 1.6, 6 runs (100 atoms): 1,252 to 1,293 s each on 4 vCPUs (AMD EPYC).", "r²SCAN+rVV10 relaxation in VASP, 6 runs (100 atoms): 545 to 2,370 s each on 16 vCPUs (AMD EPYC, Intel Xeon).", "r²SCAN response to a field in VASP, 4 runs (100 atoms): 1,056 to 2,585 s each on 16 vCPUs (AMD EPYC, Intel Xeon).", "r²SCAN+rVV10 force constants in VASP, 4 runs (100 atoms): 545 to 1,087 s each on 16 vCPUs (AMD EPYC, Intel Xeon).", "r²SCAN+rVV10 elastic constants in VASP, 5 runs (100 atoms): 730 to 1,078 s each on 16 vCPUs (AMD EPYC, Intel Xeon).", "HSE06 levels in VASP, 4 runs (100 atoms): 170 to 270 s each on 16 vCPUs (AMD EPYC).", "r²SCAN optical spectrum in VASP, 4 runs (100 atoms): 351 to 1,029 s each on 16 vCPUs (AMD EPYC, Intel Xeon).", "r²SCAN+rVV10 elastic constants in VASP, with no result: 1,059 s on 16 vCPUs (Intel Xeon)."]}